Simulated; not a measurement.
{"formula": "LaCuSe2", "space_group": "P2/m", "property": "spin–orbit splittings at the band edges", "method": {"name": "r²SCAN with spin–orbit coupling", "program": "dft", "known_error": "In our tests on 11 semiconductors with no atom heavier than tellurium, r²SCAN's split-off energies were typically 5% under the measured ones (in Carrier and Wei, arXiv:cond-mat/0403409), while its gaps are usually too narrow, and its spin splittings have had only one test against measurement (Sakano et al., arXiv:1205.3005)."}, "notes": ["The bands, and so the gap, were made self-consistent with spin–orbit coupling, with no atom moved.", "The crystal has an inversion, which with time reversal keeps every level twofold, so no band's spins are split.", "Coordinates of k are in the reciprocal axes of the conventional cell.", "The remaining notes are on the crystal's structure and ground state.", "r²SCAN+rVV10 puts Cu's and Ag's filled d levels too high, so such a compound's gap is typically 0.6 to 1.1 eV too narrow, and can close."], "structure": {"cell": {"a": 6.525, "b": 4.221, "c": 7.366, "beta": 90.73}, "sites": [["La", "1a", 0, 0, 0], ["La", "1f", 0, 0.5, 0.5], ["Cu", "2m", 0.3601, 0, 0.3358], ["Se", "2m", 0.2651, 0, 0.6644], ["Se", "2n", 0.2658, 0.5, 0.1744]], "relaxed_in": "r²SCAN+rVV10", "starting_structure": "a calculated one from the Alexandria database"}, "values": {"r²SCAN_gap_without_the_coupling_eV": 1.34, "r²SCAN_gap_with_the_coupling_eV": 1.3, "valence_top_at": "Γ", "conduction_bottom_at": "zone-boundary point k = (0.5, 0.5, −0.5)", "valence_split_off_energy_eV": 0.16, "valence_spin_splitting_meV": 0, "valence_spin_splitting_coefficient_α_eV_Å": 0, "conduction_spin_splitting_meV": 0, "conduction_spin_splitting_coefficient_α_eV_Å": 0}, "ground_state": {"method": "r²SCAN+rVV10", "program": "dft", "energy_above_hull_meV_per_atom": 102, "magnetic_order": "none"}, "notes_on_the_results": {"notes": ["Without the coupling, the valence edge at Γ has three levels within 107 meV. With it, the second pair of levels there lies 57 meV lower than the first, and the third 210 meV lower. That fits one threefold level which the crystal field has split, with a split-off energy of 164 meV, though the levels' orbitals weren't examined.", "Without the coupling, the conduction edge isn't a threefold level that lies clear of the other bands, so it gets no split-off energy.", "The remaining notes are on the crystal's structure and ground state.", "The crystal lies 102 meV per atom above another structure of this formula, a measured one (COD 1532579) in space group P2_1/c."]}, "run_times": {"this_property": ["r²SCAN single point, 2 runs (8 atoms): 7 s (48 k-points) and 20 s (180 k-points) on 4 vCPUs.", "r²SCAN single point with band energies, 2 runs (8 atoms, 48 k-points): 8 s (bands at 10 k-points) and 17 s (bands at 101 k-points) on 4 vCPUs.", "r²SCAN+SOC single point with band energies (8 atoms, 48 k-points, with a search for the band edges over many further k-points): 10 s on 16 vCPUs (AMD EPYC).", "Together these used 6.1 vCPU-minutes."]}}